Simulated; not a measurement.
{"formula": "Ti4MoCu", "space_group": "P4/mmm", "property": "plasma frequency and Fermi velocity", "method": {"name": "r²SCAN", "program": "The DFT code and BoltzTraP2 26.3.1", "known_error": "In our tests on 28 metals, its plasma frequencies missed the measured ones by 13% in the median and were mostly too high, most of all in the magnets Fe and FeSn, at 1.7 and 2.6 times the measured."}, "notes": ["BoltzTraP2 interpolated the bands from 216 irreducible k-points. The sums over the Fermi surface are at 300 K, without spin–orbit coupling. The plasma frequency is Drude's, unscreened. All electrons are taken to have one mean free path λ, which isn't calculated. Correlations that make electrons heavier are left out.", "These are the figures of the magnetic order that is given, and can change much with that order."], "caution": "The crystal's structure or ground state is in some doubt; see the notes after the results.", "structure": {"cell": {"a": 3.154, "c": 9.482}, "sites": [["Ti", "2g", 0, 0, 0.3422], ["Ti", "2h", 0.5, 0.5, 0.1579], ["Mo", "1a", 0, 0, 0], ["Cu", "1d", 0.5, 0.5, 0.5]], "relaxed_in": "r²SCAN", "starting_structure": "a calculated one from the Alexandria database"}, "values": {"plasma_frequency_eV": 4.29, "rms_fermi_velocity_1e5_m_per_s": 2.95, "resistivity_times_mean_free_path_1e-16_ohm_m2": 8.34, "lowest_plasma_frequency_eV": 2.94, "highest_plasma_frequency_eV": 4.82, "resistivity_times_mean_free_path_along_best_axis_1e-16_ohm_m2": 6.6, "resistivity_times_mean_free_path_along_worst_axis_1e-16_ohm_m2": 17.6, "spin_polarisation_of_current_percent": -1}, "ground_state": {"method": "r²SCAN", "program": "dft", "energy_above_hull_meV_per_atom": 81, "magnetic_order": "ferromagnetic", "kind_of_order_is_decided_in_this_method": false}, "notes_on_the_results": {"notes": ["The plasma frequency is 4.82 eV in the ab plane and 2.94 along c, with a root mean square of 4.29.", "The resistivity times λ is 6.60 × 10⁻¹⁶ Ω m² in the ab plane and 17.6 along c, with a harmonic mean of 8.34.", "The mean plasma frequency is 3.02 eV for the majority spin and 3.04 eV for the minority spin, which add in squares. In these sums the two spins have 0.54 and 0.73 states per eV and atom, with root-mean-square velocities of 3.18 and 2.77 × 10⁵ m/s. With one relaxation time, the current's spin polarisation is 1%, in favour of the minority spin.", "The remaining notes are on the crystal's structure and ground state.", "The magnetic order is undecided, since the lowest states are too close to rank with confidence. DFT often gives a metal weak moments that the real one lacks, so this one's may not be real."]}, "run_times": {"this_property": ["r²SCAN single point with band energies (6 atoms, 968 k-points, bands at 90 k-points, spin-polarised): 38 s on 4 vCPUs (Intel Xeon).", "r²SCAN single point with band energies, 2 runs (6 atoms, 968 k-points, spin-polarised): 12 s (bands at 216 k-points) and 12 s (bands at 320 k-points) on 16 vCPUs (AMD EPYC).", "BoltzTraP2, band interpolation and Boltzmann transport, 2 runs (6 atoms, 16 bands): 6 s (90 irreducible k-points) and 6 s (216 irreducible k-points) on 4 vCPUs (AMD EPYC).", "Together these used 9.7 vCPU-minutes."]}}